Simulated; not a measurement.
{"formula": "HfZrAs2Te2", "space_group": "Imm2", "property": "surface energy and work function", "of": {"face": "(0 0 1)", "terminations": ["Te, with Hf at 2.26 Å beneath it as cut", "Te, with Zr at 2.30 Å beneath it as cut"]}, "method": {"name": "r²SCAN on a slab", "program": "dft", "known_error": "In our r²SCAN tests, work functions were 0.2 eV too low on average and up to 0.7 (37 faces of 16 crystals), and five elements' mean surface energies within 21% of measurement; compounds' are untested."}, "notes": ["The surface stress is rough: in our test on one face of a metal, it went from 0.8 to 1.9 N/m with the mesh and the thickness.", "The cut isn't flat, but goes round some atoms.", "The cut breaks 9.4 Hf–Te (3.03 Å) and 9.4 Zr–Te (3.04 Å) bonds per nm², for the two new faces together.", "The slab's two sides differ, so its energy and stress are their means, and any pair of numbers is in the order of the terminations.", "The slab is bare and stoichiometric. A learned potential (PET-OMat) chose its cut and starting positions, from which r²SCAN relaxed it, with its middle held. A reconstruction may have been missed, and no other thickness was tried.", "The values leave out spin–orbit coupling."], "values": {"mean_surface_energy_J_per_m2": 1.11, "work_function_eV": [5.54, 5.55], "mean_tensile_surface_stress_averaged_over_directions_N_per_m": 0.8, "outer_atoms_move_out_from_slab_middle_A": [{"Te": -0.34}, {"Te": -0.34}]}, "structure": {"cell": {"a": 3.763, "b": 5.68, "c": 13.36}, "sites": [["Hf", "2a", 0, 0, 0], ["Zr", "2a", 0, 0, 0.2492], ["As", "4d", 0, 0.2817, 0.6236], ["Te", "2b", 0, 0.5, 0.3306], ["Te", "2b", 0, 0.5, 0.9212]], "relaxed_in": "r²SCAN", "starting_structure": "a calculated one from the Open Quantum Materials Database", "slab": {"atoms": 24, "thickness_A": 13.4, "surface_cell": {"a": 6.81, "b": 6.81, "gamma": 67.1}}}, "ground_state": {"method": "r²SCAN", "program": "dft", "energy_above_hull_meV_per_atom": 18, "magnetic_order": "none"}, "notes_on_the_results": {"notes": ["Relaxing doubles the face's cell.", "The remaining notes are on the crystal's structure and ground state.", "Spin–orbit coupling takes the ground state's density of states at the Fermi level from 0.12 to 0.08 per eV per atom."]}, "run_times": {"this_property": ["The learned potential PET-OMat, first guess at the structure, which DFT may not use (6 atoms): 8 s on 4 vCPUs (Intel Xeon).", "The learned potential PET-OMat, screening and relaxations of candidate slabs, 3 runs (at most 112 atoms): from 46 s (1 face) to 2.6 min (13 faces) on 16 vCPUs, summing to 4.2 min.", "r²SCAN relaxation in a fixed cell, 3 runs (cell with vacuum, 6 steps): from 32 s (18 atoms, 50 k-points) to 56 s (24 atoms, 36 k-points) on 16 vCPUs (AMD EPYC), summing to 2.4 min.", "r²SCAN single point, 6 runs: from 27 s (6 atoms, 1,725 k-points) to 47 s (30 atoms, 75 k-points, cell with vacuum) on 16 vCPUs (AMD EPYC), summing to 3.6 min.", "Together these used 2.7 vCPU-hours.", "These runs were for 3 cuts of its faces together."]}}